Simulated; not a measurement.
{"formula": "V6Sn2C", "space_group": "P-62m", "property": "Bader charges", "method": {"name": "r²SCAN, with Bader's analysis of the density", "program": "our DFT code", "known_error": "In our tests on over 100 crystals, our DFT code's and VASP's mean charges of an element differed by 0.01 e in the median, and by about 0.3 e at most, in perchlorates, where our DFT code's match a calculation with all the electrons."}, "notes": ["Sites are numbered by element in the order of the structure's list, and are given only where an element's atoms differ by 0.05 e or more.", "A Bader charge is not an oxidation state: in a salt it's usually smaller, and in an alloy it also counts how the atoms share the space.", "Our own script averages the atoms' charges, and gives any maximum of the density on a bond between two like atoms of a non-metal or metalloid to those atoms.", "Electrons between the atoms, as in an electride, count as an atom's unless the density has a maximum there.", "The values leave out spin–orbit coupling.", "The remaining notes are on the crystal's structure and ground state.", "r²SCAN can give a metal moments that are too large, or that the real one lacks, and can choose the wrong order."], "structure": {"cell": {"a": 6.972, "c": 3.093}, "sites": [["V", "3f", 0.224, 0, 0], ["V", "3g", 0.6671, 0, 0.5], ["Sn", "2c", "1/3", "2/3", 0], ["C", "1b", 0, 0, 0.5]], "relaxed_in": "r²SCAN", "starting_structure": "a calculated one from the Alexandria database"}, "values": {"mean_charges_e": {"V": 0.64, "Sn": -0.98, "C": -1.87}, "charges_of_unlike_sites_e": {"V1": 0.67, "V2": 0.6}, "mean_basin_volumes_Å3": {"V": 11.9, "Sn": 23.8, "C": 11.0}}, "ground_state": {"method": "r²SCAN", "program": "our DFT code", "energy_above_hull_meV_per_atom": 105, "magnetic_order": "antiferromagnetic"}, "run_times": {"this_property": ["Our DFT code, r²SCAN single point with Bader charges (18 atoms, 384 k-points, spin-polarised): 1.7 min on 16 vCPUs (AMD EPYC)."]}}